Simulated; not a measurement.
{"formula": "C16H13N3S2", "space_group": "P2_1", "property": "electric field gradients and quadrupole couplings", "method": {"name": "r²SCAN+rVV10", "program": "dft", "known_error": "In our tests on 74 crystals, 83 quadrupole couplings of various elements lay typically 10% from the measured ones, and within 25% four times in five, though small ones can be far off."}, "notes": ["The gradients are for atoms at rest. Vzz is the tensor's principal value of largest size. A coupling is the size of eQVzz/h, for the isotope's tabulated quadrupole moment Q (Stone, IAEA, INDC(NDS)-0833, 2021). A site's number counts its element's sites in the structure's order.", "Our tests had no ²H, and no ¹⁴N in a molecule. Where water or a CH₃, NH₃ or NH₄ group turns, a measured coupling is an average, and can be far smaller.", "The remaining notes are on the crystal's structure and ground state.", "In a crystal of molecules, the gap in r²SCAN+rVV10 was typically 35 to 45% narrower than by G₀W₀ in our tests."], "caution": "Some of these results are doubtful; see the notes after them.", "structure": {"cell": {"a": 7.42, "b": 5.811, "c": 16.033, "beta": 98.52}, "sites": [["C", "2a", 0.121, 0.0191, 0.0963], ["C", "2a", 0.1417, 0.7537, 0.6669], ["C", "2a", 0.1583, 0.0645, 0.0156], ["C", "2a", 0.1708, 0.7071, 0.7527], ["C", "2a", 0.1944, 0.5877, 0.6126], ["C", "2a", 0.1925, 0.8201, 0.1365], ["C", "2a", 0.2503, 0.5, 0.7841], ["C", "2a", 0.2653, 0.9142, 0.9757], ["C", "2a", 0.2757, 0.3785, 0.6436], ["C", "2a", 0.2843, 0.3232, 0.5081], ["C", "2a", 0.3028, 0.3348, 0.7303], ["C", "2a", 0.3036, 0.6687, 0.0972], ["C", "2a", 0.3092, 0.4818, 0.217], ["C", "2a", 0.3172, 0.2134, 0.4277], ["C", "2a", 0.3389, 0.7169, 0.0158], ["C", "2a", 0.3414, 0.2972, 0.2818], ["H", "2a", 0.0382, 0.1371, 0.1264], ["H", "2a", 0.0809, 0.9148, 0.6432], ["H", "2a", 0.1048, 0.2203, 0.9841], ["H", "2a", 0.1318, 0.8358, 0.7955], ["H", "2a", 0.1994, 0.1054, 0.4037], ["H", "2a", 0.2718, 0.4692, 0.8516], ["H", "2a", 0.2308, 0.1713, 0.2687], ["H", "2a", 0.2975, 0.9552, 0.9137], ["H", "2a", 0.3643, 0.1742, 0.7543], ["H", "2a", 0.4491, 0.4874, 0.3843], ["H", "2a", 0.425, 0.6026, 0.9858], ["H", "2a", 0.4343, 0.0965, 0.4417], ["H", "2a", 0.4676, 0.2062, 0.2743], ["N", "2a", 0.3258, 0.234, 0.5825], ["N", "2a", 0.3358, 0.3895, 0.3655], ["N", "2a", 0.3686, 0.4807, 0.1451], ["S", "2a", 0.1697, 0.7146, 0.2356], ["S", "2a", 0.1814, 0.596, 0.5038]], "relaxed_in": "r²SCAN+rVV10", "starting_structure": "a measured one from the Crystallography Open Database"}, "values": {"sites": {"C1": {"Vzz_1e21_V_per_m2": 2.41, "asymmetry": 0.3}, "C2": {"Vzz_1e21_V_per_m2": 2.61, "asymmetry": 0.3}, "C3": {"Vzz_1e21_V_per_m2": 2.9, "asymmetry": 0.04}, "C4": {"Vzz_1e21_V_per_m2": 2.73, "asymmetry": 0.07}, "C5": {"Vzz_1e21_V_per_m2": -2.43, "asymmetry": 0.02}, "C6": {"Vzz_1e21_V_per_m2": -2.45, "asymmetry": 0.03}, "C7": {"Vzz_1e21_V_per_m2": 2.84, "asymmetry": 0.07}, "C8": {"Vzz_1e21_V_per_m2": 2.82, "asymmetry": 0.08}, "C9": {"Vzz_1e21_V_per_m2": -2.25, "asymmetry": 0.46}, "C10": {"Vzz_1e21_V_per_m2": -2.8, "asymmetry": 0.34}, "C11": {"Vzz_1e21_V_per_m2": 2.73, "asymmetry": 0.23}, "C12": {"Vzz_1e21_V_per_m2": -2.21, "asymmetry": 0.5}, "C13": {"Vzz_1e21_V_per_m2": -2.73, "asymmetry": 0.27}, "C14": {"Vzz_1e21_V_per_m2": 1.72, "asymmetry": 0.86}, "C15": {"Vzz_1e21_V_per_m2": 2.77, "asymmetry": 0.22}, "C16": {"Vzz_1e21_V_per_m2": 1.91, "asymmetry": 0.72}, "H1": {"Vzz_1e21_V_per_m2": 2.94, "asymmetry": 0.06, "isotope": "2H", "quadrupole_coupling_size_MHz": 0.203, "highest_NQR_line_MHz": 0.155}, "H2": {"Vzz_1e21_V_per_m2": 2.86, "asymmetry": 0.07, "isotope": "2H", "quadrupole_coupling_size_MHz": 0.198, "highest_NQR_line_MHz": 0.152}, "H3": {"Vzz_1e21_V_per_m2": 2.87, "asymmetry": 0.07, "isotope": "2H", "quadrupole_coupling_size_MHz": 0.198, "highest_NQR_line_MHz": 0.152}, "H4": {"Vzz_1e21_V_per_m2": 2.88, "asymmetry": 0.06, "isotope": "2H", "quadrupole_coupling_size_MHz": 0.199, "highest_NQR_line_MHz": 0.152}, "H5": {"Vzz_1e21_V_per_m2": 2.62, "asymmetry": 0.05, "isotope": "2H", "quadrupole_coupling_size_MHz": 0.181, "highest_NQR_line_MHz": 0.138}, "H6": {"Vzz_1e21_V_per_m2": 2.88, "asymmetry": 0.06, "isotope": "2H", "quadrupole_coupling_size_MHz": 0.199, "highest_NQR_line_MHz": 0.152}, "H7": {"Vzz_1e21_V_per_m2": 2.66, "asymmetry": 0.06, "isotope": "2H", "quadrupole_coupling_size_MHz": 0.184, "highest_NQR_line_MHz": 0.141}, "H8": {"Vzz_1e21_V_per_m2": 2.87, "asymmetry": 0.05, "isotope": "2H", "quadrupole_coupling_size_MHz": 0.199, "highest_NQR_line_MHz": 0.151}, "H9": {"Vzz_1e21_V_per_m2": 2.85, "asymmetry": 0.06, "isotope": "2H", "quadrupole_coupling_size_MHz": 0.197, "highest_NQR_line_MHz": 0.151}, "H10": {"Vzz_1e21_V_per_m2": 3.17, "asymmetry": 0.19, "isotope": "2H", "quadrupole_coupling_size_MHz": 0.219, "highest_NQR_line_MHz": 0.175}, "H11": {"Vzz_1e21_V_per_m2": 2.87, "asymmetry": 0.05, "isotope": "2H", "quadrupole_coupling_size_MHz": 0.198, "highest_NQR_line_MHz": 0.151}, "H12": {"Vzz_1e21_V_per_m2": 2.62, "asymmetry": 0.05, "isotope": "2H", "quadrupole_coupling_size_MHz": 0.181, "highest_NQR_line_MHz": 0.138}, "H13": {"Vzz_1e21_V_per_m2": 2.61, "asymmetry": 0.05, "isotope": "2H", "quadrupole_coupling_size_MHz": 0.18, "highest_NQR_line_MHz": 0.137}, "N1": {"Vzz_1e21_V_per_m2": -7.41, "asymmetry": 0.02, "Vzz_axis": "at 54° to its shortest bond (to C)", "isotope": "14N", "quadrupole_coupling_size_MHz": 3.66, "highest_NQR_line_MHz": 2.77}, "N2": {"Vzz_1e21_V_per_m2": -10.4, "asymmetry": 0.27, "Vzz_axis": "at 67° to the line to its nearest atom, an H", "isotope": "14N", "quadrupole_coupling_size_MHz": 5.15, "highest_NQR_line_MHz": 4.21}, "N3": {"Vzz_1e21_V_per_m2": -7.86, "asymmetry": 0.04, "Vzz_axis": "at 54° to its shortest bond (to C)", "isotope": "14N", "quadrupole_coupling_size_MHz": 3.89, "highest_NQR_line_MHz": 2.96}, "S1": {"Vzz_1e21_V_per_m2": 15.9, "asymmetry": 0.74, "isotope": "33S", "quadrupole_coupling_size_MHz": 26.7, "highest_NQR_line_MHz": 14.5}, "S2": {"Vzz_1e21_V_per_m2": 15.9, "asymmetry": 0.73, "isotope": "33S", "quadrupole_coupling_size_MHz": 26.7, "highest_NQR_line_MHz": 14.5}}}, "ground_state": {"method": "r²SCAN+rVV10", "program": "dft", "energy_above_hull_meV_per_atom": 204, "magnetic_order": "none"}, "notes_on_the_results": {"notes": ["By Löwdin's projections, N1's p orbital along the axis of Vzz holds 1.56 electrons, and the two across it 1.17 each on average; N2's p orbital along the axis of Vzz holds 1.73 electrons, and the two across it 1.19 each on average; N3's p orbital along the axis of Vzz holds 1.57 electrons, and the two across it 1.16 each on average. These counts move charge from anions to cations, so they compare only between sites with like neighbours, and to about 0.03 electron. In our tests such counts followed large changes of a gradient, but not always those of about 10%.", "Where the asymmetry is near 1, Vzz's sign and axis say little.", "The remaining notes are on the crystal's structure and ground state.", "Its volume ends 6% smaller than in the measured structure from which it began. The calculation leaves out thermal and zero-point expansion."]}, "run_times": {"this_property": ["r²SCAN+rVV10 single point with electric field gradients (68 atoms, 60 k-points): 32 s on 16 vCPUs (AMD EPYC).", "r²SCAN+rVV10 single point (68 atoms, 60 k-points): 55 s on 16 vCPUs (AMD EPYC).", "Together these used 23 vCPU-minutes."]}}